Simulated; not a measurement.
{"formula": "La3Mo4O16F", "space_group": "P-1", "property": "doping limits", "method": {"name": "r²SCAN supercells of the charged native defects, at one k-point, corrected for their size, and set against HSE06's band edges", "program": "VASP 6.6.1, with our DFT code for the band edges and the permittivity, and pydefect 0.10.1 for the correction", "known_error": "Where two crystals' limits differed by 0.75 eV or more, the one with the lower value had reached the higher measured carrier density in 26 of 26 p-type pairs, mostly against three oxides, and 36 of 47 n-type ones, and in wide gaps the limits can be too hopeful by 0.7 eV or more."}, "notes": ["A limit is the Fermi level at which the first of these native defects costs nothing, and says nothing of whether a dopant dissolves or is shallow. The growth may be as rich in F as the element is at 0 K, and isn't limited by the hot gas.", "The remaining notes are on the crystal's structure and ground state.", "In a wide-gap oxide of Ti, V, Nb, Ta, Mo or W, the gap in r²SCAN is typically 0 to 15% below the measured edge of absorption, by our tests."], "caution": "Some of these results are doubtful; see the notes after them.", "values": {"host_band_gap_eV": 5.09, "p_type_limit_above_valence_band_eV": 2.03, "n_type_limit_below_conduction_band_eV": null, "growth_for_these_limits": "the best for each doping"}, "structure": {"cell": {"a": 7.255, "b": 7.461, "c": 14.74, "alpha": 102.36, "beta": 101.33, "gamma": 100.24}, "sites": [["La", "2i", 0.1085, 0.1643, 0.2389], ["La", "2i", 0.2162, 0.7206, 0.3774], ["La", "2i", 0.2797, 0.6555, 0.1052], ["Mo", "2i", 0.1603, 0.4255, 0.8309], ["Mo", "2i", 0.2286, 0.2598, 0.4883], ["Mo", "2i", 0.3089, 0.0918, 0.015], ["Mo", "2i", 0.4003, 0.9246, 0.6715], ["O", "2i", 0.0291, 0.7859, 0.2139], ["O", "2i", 0.0697, 0.2275, 0.5616], ["O", "2i", 0.0915, 0.5448, 0.9321], ["O", "2i", 0.1249, 0.543, 0.7412], ["O", "2i", 0.1429, 0.9613, 0.9081], ["O", "2i", 0.164, 0.4168, 0.4186], ["O", "2i", 0.191, 0.9176, 0.7151], ["O", "2i", 0.2086, 0.0572, 0.3921], ["O", "2i", 0.24, 0.3051, 0.0436], ["O", "2i", 0.2631, 0.9957, 0.1141], ["O", "2i", 0.3346, 0.8928, 0.5466], ["O", "2i", 0.3951, 0.388, 0.8611], ["O", "2i", 0.4349, 0.8498, 0.2765], ["O", "2i", 0.4505, 0.8272, 0.0001], ["O", "2i", 0.4635, 0.3375, 0.5595], ["O", "2i", 0.4752, 0.2444, 0.3], ["F", "2i", 0.2317, 0.4854, 0.2309]], "relaxed_in": "r²SCAN", "starting_structure": "a calculated one from the Materials Project"}, "ground_state": {"method": "r²SCAN", "program": "our DFT code", "energy_above_hull_meV_per_atom": 8, "magnetic_order": "none"}, "notes_on_the_results": {"notes": ["The limits are from vacancies of La, Mo, O and F; the vacancy of a whole MoO₄ ion; interstitial La, Mo, O and F; the antisites F on O, F on La, F on Mo, O on La, O on Mo, La on F, La on O, Mo on F, Mo on O, Mo on La, O on F and La on Mo. Of the sites of Mo and O, only three each were calculated. Net charges are in brackets, with any spin. With its electrons paired, each is taken at its usual charges, or, if it has none, at growing charges of both signs, up to one that is too great for it, and beyond 4 only as far as its ions' full charges lead. Unpaired electrons are tried where one of those states has a level for them. A listed state needn't be the defect's stable one anywhere in the gap, and at a high charge may include carriers that the host traps beside it. No molecular ion was calculated as an interstitial. The supercell has 96 atoms, and its images lie 9.4 Å apart. There, at one mean-value k-point, away from Γ, VASP relaxed 275 defect structures with PBEsol, and then, with r²SCAN, each defect's best at each charge that it held. A relaxation stops, often at its first step in the second functional, once it is predicted to gain under 4 meV more in the first or 8 meV in the second, and that gain is counted. One that runs out of steps may have up to 50 meV left. The size correction (after Kumagai and Oba) uses a static permittivity of 11.8 to 14.1 by axis.", "Aligned by the mean electrostatic potential, HSE06's valence-band top lies 0.69 eV below r²SCAN's, and its conduction-band bottom 0.40 eV above r²SCAN's, whose gap is 4.00 eV with the supercell's settings. HSE06 can make a gap this wide too narrow, and both limits too hopeful. In our tests the limits were up to 0.7 eV too hopeful in main-group oxides and nitrides, and the gaps fell shortest in salts, while those of titanates and a tantalate were about right. The chemical potentials are bounded by the crystal's competing phases, calculated in our DFT code with r²SCAN at 0 K, and by O₂ at 1000 K and 1 bar, with free energies from CODATA and the NIST-JANAF tables. Any lower form of its own formula is ignored. These energies put the crystal 8 meV per atom above its competing phases of other formulas, which is within the functional's error, so it is taken as level with them, which narrows the chemical potentials' range or fixes them.", "p-type limit: 2.03 eV, counted from the valence-band top into the gap. With the Fermi level there, F on O (+) costs nothing. This is with chemical potentials, counted from the elements at 0 K, of −8.62 eV for La, −5.36 eV for Mo, −1.10 eV for O and −3.14 eV for F, in equilibrium with O₂ gas at 1000 K and 1 bar, solid LaF₃ from the Materials Project, solid La₂Mo₃O₁₂ from the Materials Project and solid La₆Mo₈O₃₃.", "In that growth, with the Fermi level at the valence-band top, the formation energies, in the order in which the donors would pin it, are −2.03 eV for F on O (+), −5.85 eV for interstitial La (3+), −1.94 eV for the F vacancy (+), −3.76 eV for the MoO₄ vacancy (2+), −3.64 eV for the O vacancy (2+), −7.19 eV for La on F (4+), −8.34 eV for interstitial Mo (6+), −6.95 eV for La on O (5+), −2.75 eV for interstitial La (2+, spin 1/2), −6.81 eV for interstitial Mo (5+, spin 1/2), −3.98 eV for La on F (3+, spin 1/2), −3.38 eV for Mo on La (3+), −4.33 eV for La on O (4+, spin 1/2), −3.21 eV for Mo on F (4+, spin 1/2), −1.87 eV for La on O (3+), −1.01 eV for Mo on La (2+, spin 1/2), −1.88 eV for Mo on O (4+), −0.84 eV for Mo on F (3+, spin 1), −0.25 eV for the O vacancy (+, spin 1/2), 0.38 eV for Mo on O (3+, spin 1/2), 0.65 eV for La on F (2+), 0.95 eV for La on O (2+, spin 1/2), 3.41 eV for O on Mo (5+, spin 1/2), 3.73 eV for O on Mo (4+), 2.61 eV for Mo on F (2+, spin 1/2), 4.29 eV for O on Mo (3+, spin 1/2), 4.66 eV for O on La (3+), 3.86 eV for O on Mo (2+, spin 1), 3.90 eV for Mo on O (2+), 6.67 eV for F on Mo (3+, spin 1), 2.28 eV for interstitial F (+), 4.97 eV for O on La (2+, spin 1/2), 6.42 eV for F on Mo (2+, spin 1/2), 4.37 eV for La on F (+, spin 1/2), 4.86 eV for O on Mo (+, spin 1/2), 5.30 eV for La on O (+, spin 1), 6.40 eV for Mo on F (+, spin 1), 7.13 eV for O on La (+), 7.43 eV for F on Mo (+, spin 1) and 7.48 eV for Mo on O (+, spin 1/2). Where a defect costs more at a greater charge, by these energies it never takes that charge with the Fermi level in the gap. For a lower form of interstitial F (+), F on La (2+), F on La (4+), a lower form of F on Mo (+, spin 1), a lower form of F on Mo (3+, spin 1), a lower form of F on Mo (2+, spin 1/2), a lower form of O on La (+), a lower form of O on La (3+), a lower form of La on O (3+), a lower form of La on O (5+), Mo on F (5+), Mo on F (7+), Mo on O (6+), Mo on O (8+) and Mo on O (5+) there is only a rough estimate from PBEsol, by which each would pin the Fermi level later. F on O (+) has 2 Mo at 2.01 to 2.57 Å and 1 La at 2.62 Å, where O had 2 Mo at 1.81 to 2.37 Å and 1 La at 2.57 Å.", "n-type limit: not settled, since a calculation gave no energy for the Mo vacancy (6−) and interstitial O (2−), which might pin first. The structures that did settle put it at 0.80 eV or more, counted from the conduction-band bottom into the gap. With the Fermi level at that value, O on F (−) costs nothing. This is with chemical potentials, counted from the elements at 0 K, of −6.77 eV for La, −1.66 eV for Mo, −2.33 eV for O and −3.75 eV for F, in equilibrium with solid LaF₃ from the Materials Project, solid La₂Mo₃O₁₂ from the Materials Project, solid La₆Mo₈O₃₃ and solid MoO₂ from the Materials Project.", "In that growth, with the Fermi level at the conduction-band bottom, the formation energies, in the order in which the acceptors would pin it, are −0.80 eV for O on F (−), −0.79 eV for interstitial F (−), −1.76 eV for the La vacancy (3−), −1.14 eV for F on La (4−), 0.07 eV for La on Mo (3−), 2.70 eV for O on Mo (6−), 1.82 eV for F on La (3−, spin 1/2), 2.03 eV for O on La (3−), 3.74 eV for O on Mo (5−, spin 1/2), 3.15 eV for O on La (4−, spin 1/2), 4.06 eV for F on Mo (5−), 5.07 eV for Mo on O (4−), 5.48 eV for O on Mo (4−), 2.88 eV for La on Mo (2−, spin 1/2), 6.15 eV for F on Mo (4−, spin 1/2), 5.13 eV for Mo on O (3−, spin 1/2), 3.57 eV for F on La (2−), 5.98 eV for O on Mo (3−, spin 1/2), 4.11 eV for O on La (2−, spin 1/2), 6.26 eV for Mo on F (3−), 2.36 eV for the F vacancy (−), 4.83 eV for Mo on O (2−), 5.28 eV for Mo on F (2−, spin 1/2), 9.11 eV for F on Mo (3−), 7.37 eV for La on F (2−), 8.77 eV for O on Mo (2−), 10.12 eV for F on Mo (2−, spin 1/2), 5.60 eV for Mo on O (−, spin 1/2), 5.82 eV for Mo on F (−), 5.93 eV for La on O (−), 6.42 eV for F on La (−, spin 1/2), 7.48 eV for O on La (−), 11.46 eV for O on Mo (−, spin 1/2) and 12.87 eV for F on Mo (−). Where a defect costs more at a greater charge, by these energies it never takes that charge with the Fermi level in the gap. For a lower form of F on Mo (3−), a lower form of F on Mo (5−), F on Mo (7−), a lower form of O on La (3−), a lower form of O on Mo (6−), O on Mo (8−) and La on O (2−) there is only a rough estimate from PBEsol, by which each would pin the Fermi level later. O on F (−) has 3 La at 2.25 to 2.35 Å and 6 O at 2.72 to 3.11 Å, where F had 3 La at 2.44 to 2.51 Å and 6 O at 2.68 to 2.95 Å.", "F on Mo (4+) and the La vacancy (2−) are left out, since each doesn't hold that charge here, and takes electrons from the valence band or from distant atoms. O on La (5−), La on F (4−), La on F (−), La on F (3−) and La on O (3−) are left out, since each doesn't hold that charge here, and gives electrons to the conduction band or to distant atoms. Whether a defect holds a charge was tested only in PBEsol or r²SCAN, so a state that is left out might be held with the Fermi level between r²SCAN's band edge and HSE06's. One of the runs for each of F on Mo (7−) and O on La (5−) gave no usable energy, so a cheaper form may have been missed. A hole or an electron in a wide orbital that is made of a band's own states is taken to move with that band's edge from r²SCAN to HSE06. The formation energies above include that change, which is 0.40 eV for La on F (+, spin 1/2), 0.40 eV for La on O (+, spin 1), 0.79 eV for the F vacancy (−), 1.59 eV for La on F (2−) and 0.79 eV for Mo on F (3−)."]}, "run_times": {"this_property": ["Our DFT code, r²SCAN single point (48 atoms, 18 k-points): 17 s on 16 vCPUs (AMD EPYC).", "Our DFT code, HSE06 single point with band energies (48 atoms, 8 k-points, bands at 5 k-points): 8.1 min on 32 vCPUs (AMD EPYC).", "Our DFT code, r²SCAN single point with band energies (48 atoms, 32 k-points, bands at 4 k-points): 11 s on 16 vCPUs (AMD EPYC).", "Our DFT code, r²SCAN DFPT Γ-point phonons, permittivity and Born charges with their ground state (48 atoms, 18 k-points, further k-points of its own for the field's response): 5.0 min on 16 vCPUs (AMD EPYC).", "pydefect, finite-size charge corrections, 350 runs: 2 to 4 s each on 4 vCPUs, summing to 16 min.", "Its runs, timed or not, include those on the perfect crystal, and any on an element, but not those behind its hull of competing phases."]}}